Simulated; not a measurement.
{"formula": "InNbO4", "space_group": "P2/c", "property": "relaxed structure and ground state", "method": {"name": "r²SCANh", "program": "dft", "in_general": "The crystal is relaxed with density functional theory in a plane-wave PAW code, using r²SCANh, a hybrid of r²SCAN with a tenth of exact exchange, with spin. DFT starts from a learned potential's guess (PET-MAD or PET-OMat) where that lies near the starting structure, and from the starting structure too where the guess goes far. A few collinear magnetic orders are tried wherever a moment survives, and the relaxation keeps the starting symmetry unless such an order lowers it. All this is at 0 K, for perfectly ordered crystals, without zero-point energy, spin–orbit coupling, a Hubbard U or long-range dispersion forces. Here r²SCAN relaxes each crystal first and searches its magnetic orders. r²SCANh then relaxes it again on a coarser k-mesh, and its energy is corrected to the usual mesh by the change that r²SCAN shows between the two. That leaves an error of about 2 meV per atom in an insulator, and up to 20 in a metal. Where both functionals give a crystal no moments and a gap of over 0.15 eV, and r²SCAN shows that the coarser mesh displaces its structure, that is corrected in the same way."}, "structure": {"cell": {"a": 4.845, "b": 5.777, "c": 5.139, "beta": 91.05}, "sites": [["In", "2e", 0, 0.1811, 0.25], ["Nb", "2f", 0.5, 0.6782, 0.25], ["O", "4g", 0.2403, 0.119, 0.5985], ["O", "4g", 0.2853, 0.3971, 0.0614]], "relaxed_in": "r²SCANh", "starting_structure": "a measured one from the Crystallography Open Database", "before_relaxation": {"space_group": "P2/c", "cell": {"a": 4.835, "b": 5.771, "c": 5.144, "beta": 91.13}, "sites": [["In", "2e", 0, 0.1825, 0.25], ["Nb", "2f", 0.5, 0.6779, 0.25], ["O", "4g", 0.24, 0.118, 0.599], ["O", "4g", 0.283, 0.398, 0.062]]}}, "values": {"volume_Å3_per_atom": 11.98, "density_g_per_cm3": 6.28, "formation_energy_eV_per_atom": -2.523, "band_gap_eV": 4.67, "least_direct_gap_eV": 4.79, "magnetic_order": "none"}, "measured": ["Measured at an unlisted temperature: a = 4.835 Å, b = 5.771 Å, c = 5.144 Å and β = 91.13° (Brixner and Chen, Materials Research Bulletin 15, 607, 1980; COD 1524100). The relaxed volume is 0.2% larger. In the measured cell, the relaxed fractional coordinates put every atom within 0.02 Å of its measured place."], "notes_on_the_results": {"notes": ["Relaxed InNbO₄: space group P2/c, 12 atoms in the primitive cell, 11.98 Å³ per atom, 6.28 g/cm³", "Neighbours: In has 6 O (2 at 2.11, 2 at 2.15 and 2 at 2.24 Å) [InO₆ octahedron, angles 78 to 108°]. Nb has 6 O (2 at 1.88, 2 at 1.97 and 2 at 2.15 Å) [NbO₆ octahedron, uneven bonds, angles 74 to 103°]. O1 has 1 Nb at 1.88 Å and 2 In at 2.15 and 2.24 Å. O2 has 2 Nb at 1.97 and 2.15 Å and 1 In at 2.11 Å. The shortest Nb–Nb distance is 3.29 Å, In–In 3.31 Å and In–Nb 3.59 Å.", "Formation energy: −2.523 eV per atom, from tetragonal In (space group I4/mmm), bcc Nb (space group Im-3m) and O₂ molecules.", "Magnetism: no moments.", "r²SCAN had relaxed the crystal to 12.09 Å³ per atom.", "Band gap (r²SCANh): 4.67 eV, indirect, from a point near k = (0.31, 0, −0.26) to a point near k = (0.16, 0, 0.49). The least direct gap is 4.79 eV, at the zone-boundary point k = (0, 0.5, 0). On this structure r²SCAN's gap is 3.82 eV, and its least direct gap is 3.94 eV. Here k is in the reciprocal axes of the conventional cell."]}, "run_times": {"this_calculation": ["r²SCAN single point, 4 runs (12 atoms): from 3 s (24 k-points) to 14 s (256 k-points) on 4 vCPUs, summing to 35 s.", "r²SCAN relaxation (12 atoms, 72 k-points, 7 steps): 9 s on 4 vCPUs (Intel Xeon 6975P-C).", "r²SCANh relaxation (12 atoms, 24 k-points, 6 steps): 23 s on 16 vCPUs (Intel Xeon).", "r²SCAN single point with band energies (12 atoms, 72 k-points, bands at 149 k-points): 5 s on 16 vCPUs (AMD EPYC).", "r²SCAN single point with band energies, 2 runs (12 atoms, 72 k-points): 6 s (bands at 20 k-points) and 7 s (bands at 60 k-points) on 4 vCPUs (Intel Xeon 6975P-C).", "r²SCANh single point with band energies (12 atoms, 36 k-points, bands at 7 k-points): 12 s on 16 vCPUs (AMD EPYC).", "Together these used 14 vCPU-minutes."]}}